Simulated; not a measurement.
{"formula": "PbO2", "space_group": "Pbcn", "property": "barrier to an atom's migration", "of": {"atom": "O", "mechanism": "vacancy", "path": "the easiest that leads in all three directions"}, "method": {"name": "r²SCAN in a supercell, on paths from nudged elastic bands in the learned potential PET-MAD", "program": "The DFT code, with UPET 0.3.1 and ASE 3.30 for the paths", "known_error": ""}, "notes": ["The barrier is the least energy, above the lowest form of one isolated vacancy, at which the hops that were found join into one network in three directions. The energy to make the vacancy, its binding to other defects, and zero-point motion are left out.", "The supercell has 48 atoms and repeats every 9.5 Å, with the crystal's lattice held. The vacancy is neutral, since the crystal comes out as a metal. If the real one has a gap, its vacancy may be charged, and have another barrier.", "Within one search, any second potential only recalculates the energies, with no atom moved, and its figures aren't given here.", "The search follows a limited number of forms and hops, and can miss a lower path.", "Fixed settings of the search for hops, unless a run says otherwise: BFGS relaxes the defect's forms to 0.015 eV/Å or for 150 steps, whichever comes first. Each hop is first relaxed halfway along, in up to 5 of the roomiest ways past the atoms in between. Only hops that may bear on a barrier, and a few more, get a band, by one of those ways. Another way gets one only if its middle lies below that band's top, so a lower way can be missed. A band starts with 5 to 9 images between its ends, and has springs of 1 eV/Å² and the improved tangent. FIRE moves it to 0.3 eV/Å or for 25 steps, and then, with its top image climbing and looser limits for the others, to 0.04 eV/Å or for 80 steps. A band that passes a resting place is split there. A top image that hasn't settled is then moved on its own, by BFGS. A hop is given up if its ends relax to other places, if over 0.12 eV/Å is left on its top image, or if an atom jumps over 2.2 Å between images. In a larger cell BFGS relaxes each form and saddle to 0.01 eV/Å or for 110 steps, with a saddle kept from moving along its unstable mode, or along its band if none is found. It counts as lost there if its fastest atom's distance to one of its 4 nearest neighbours changes by over 0.3 Å. Any band still running 120 minutes into the search is stopped, and so is any relaxation at 180 minutes.", "Fixed settings of the denser bands in PET-MAD: up to 12 hops that still have no saddle, and may decide the easiest path or the barrier that was asked for, get such bands from two starts, and keep the lower. Those have 7 to 35 images between their ends, whatever number the run has set, and springs of 5 eV/Å². FIRE moves them whole for up to 250 steps, and only then do their top images climb, by BFGS. They are given up 220 minutes into the search, and in this potential the search's other two limits on time are 180 minutes longer than usual.", "Fixed settings of DFT's correction of a hop: it takes up to 10 quasi-Newton steps, which start from the potential's force constants and move no atom over 0.2 Å. They end once the next is predicted to change the energy by under 0.02 eV, or 0.06 after the last that is allowed, and that change is added. A saddle whose first forces reach 0.15 eV/Å (rms) is also tested by a step off it, if any step is left.", "The values leave out spin–orbit coupling."], "caution": "Some of these results are doubtful; see the notes after them.", "values": {"barrier_in_all_three_directions_eV": 1.05, "hops_calculated_in_DFT": [{"between": "two O sites", "length_Å": 2.98, "direction": "in the ab plane", "saddle_above_the_lowest_form_eV": 0.77}, {"between": "two O sites", "length_Å": 2.97, "direction": "in the bc plane", "saddle_above_the_lowest_form_eV": 0.97}, {"between": "two O sites", "length_Å": 3.03, "saddle_above_the_lowest_form_eV": 1.05}, {"between": "two O sites", "length_Å": 3.05, "direction": "in the ac plane", "saddle_above_the_lowest_form_eV": 1.05}, {"between": "two O sites", "length_Å": 2.73, "saddle_above_the_lowest_form_eV": 1.08}, {"between": "two O sites", "length_Å": 3.22, "saddle_above_the_lowest_form_eV": 1.14}, {"between": "two O sites", "length_Å": 3.3, "saddle_above_the_lowest_form_eV": 1.16}], "neighbours_of_the_moving_atom": {"at_the_limiting_saddle": "2 Pb at 2.24 Å and 6 O at 2.88 to 3.36 Å", "nearest_other_atom_there": "Pb at 3.18 Å", "nearest_Pb_there_had_they_not_moved": "2.35 Å", "nearest_Pb_when_it_is_on_its_lattice_site": "3 at 2.14 to 2.24 Å"}, "by_the_learned_potential_alone": {"barrier_in_all_three_directions_without_size_correction_eV": null, "energies_along_the_limiting_hop_without_size_correction_eV": [0.0, 0.22, 0.79, 1.16, 0.81, 0.23, 0.02], "limiting_hop_bows_by_Å": 0.1}}, "structure": {"cell": {"a": 5.044, "b": 5.949, "c": 5.479}, "sites": [["Pb", "4c", 0, 0.179, 0.25], ["O", "8d", 0.2325, 0.0958, 0.5722]], "relaxed_in": "r²SCAN", "starting_structure": "a measured one from the Crystallography Open Database"}, "ground_state": {"method": "r²SCAN", "program": "dft", "energy_above_hull_meV_per_atom": 0, "magnetic_order": "none"}, "notes_on_the_results": {"notes": ["The potential's own figures and the neighbours at the saddle come from structures that the learned potential PET-MAD relaxed and DFT didn't. The potential was trained on r²SCAN.", "For the saddle, DFT's energy is that of a structure which the potential relaxed and DFT didn't, since DFT's forces on it were already small.", "The barrier isn't corrected for the strain between the defect and its periodic copies, which is often worth 0.1 eV. The potential's correction, from a cell of 288 atoms (16.2 Å), wasn't applied, since its energies shift there against each other by up to 0.24 eV, which is more than strain would explain, so the cell's size may matter more than usual. With the larger cell's energies, the potential's own barrier would go from 1.16 to 0.99 eV. No elastic band was run there, and its forms and saddles were only relaxed again, so one of them may have turned into another.", "On the potential's vacancy and saddle, r²SCAN found forces of 0.09 eV/Å (rms). Relaxing the vacancy in r²SCAN moved atoms by up to 0.06 Å. That took 1 step for the vacancy.", "Of 9 candidate hops, the potential has a finished band for 7. Those with no finished band include one of 3.33 Å in the ac plane, whose roughly relaxed middle lies at 1.89 eV.", "The easiest path, which crosses the crystal along b, takes 0.77 eV, by a calculation that rests partly on structures which only the potential relaxed.", "The potential's own barrier has no value, since the top of a hop that may decide the barrier changes from 0.86 to 0.69 eV between supercells of 48 and 288 atoms. Taken as they stand, its energies give 1.16 eV in this supercell.", "The remaining notes are on the crystal's structure and ground state.", "The ground state's bands, in r²SCAN, touch or overlap only slightly, and that functional can close a real gap."]}, "run_times": {"this_property": ["The learned potential PET-MAD, relaxations and nudged elastic bands for a vacancy's hops, then single points of the smaller cell in PET-OMat (47 atoms, at least 7 paths, minima and saddles relaxed again with 287 atoms): 3.8 min on 16 vCPUs (AMD EPYC).", "The learned potential PET-MAD, finite-difference Hessian to precondition DFT's steps, 8 runs (47 atoms): 32 to 39 s each on 4 vCPUs (AMD EPYC), summing to 4.7 min.", "r²SCAN single point, 15 runs (47 atoms, 96 k-points): 44 s to 1.9 min each on 16 vCPUs, summing to 16 min.", "Together these used 5.7 vCPU-hours."]}}